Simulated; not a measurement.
{"formula": "Zr12In3Ga", "space_group": "P4/mmm", "property": "plasma frequency and Fermi velocity", "method": {"name": "r²SCAN", "program": "The DFT code and BoltzTraP2 26.3.1", "known_error": "In our tests on 28 metals, its plasma frequencies missed the measured ones by 13% in the median and were mostly too high, most of all in the magnets Fe and FeSn, at 1.7 and 2.6 times the measured."}, "notes": ["BoltzTraP2 interpolated the bands from 2673 irreducible k-points. The sums over the Fermi surface are at 300 K, without spin–orbit coupling. The plasma frequency is Drude's, unscreened. All electrons are taken to have one mean free path λ, which isn't calculated. Correlations that make electrons heavier are left out."], "structure": {"cell": {"a": 4.44, "c": 17.712}, "sites": [["Zr", "1a", 0, 0, 0], ["Zr", "1b", 0, 0, 0.5], ["Zr", "2g", 0, 0, 0.2538], ["Zr", "4i", 0, 0.5, 0.1267], ["Zr", "4i", 0, 0.5, 0.3808], ["In", "1c", 0.5, 0.5, 0], ["In", "2h", 0.5, 0.5, 0.2534], ["Ga", "1d", 0.5, 0.5, 0.5]], "relaxed_in": "r²SCAN", "starting_structure": "a calculated one from the Alexandria database"}, "values": {"plasma_frequency_eV": 3.41, "rms_fermi_velocity_1e5_m_per_s": 3.8, "resistivity_times_mean_free_path_1e-16_ohm_m2": 16.5, "lowest_plasma_frequency_eV": 3.27, "highest_plasma_frequency_eV": 3.48, "resistivity_times_mean_free_path_along_best_axis_1e-16_ohm_m2": 15.7, "resistivity_times_mean_free_path_along_worst_axis_1e-16_ohm_m2": 18.4}, "ground_state": {"method": "r²SCAN", "program": "dft", "energy_above_hull_meV_per_atom": 14, "magnetic_order": "none"}, "notes_on_the_results": {"notes": ["The plasma frequency is 3.48 eV in the ab plane and 3.27 along c, with a root mean square of 3.41. On their own k-mesh, these sums have 0.67 states per eV and atom at the Fermi level.", "The resistivity times λ is 15.7 × 10⁻¹⁶ Ω m² in the ab plane and 18.4 along c, with a harmonic mean of 16.5."]}, "run_times": {"this_property": ["r²SCAN single point with band energies, 13 runs (16 atoms, 243 k-points): from 8 s (bands at 40 k-points) to 2.1 min (bands at 891 k-points) on 16 vCPUs, summing to 8.1 min.", "BoltzTraP2, band interpolation and Boltzmann transport, 6 runs (16 atoms): from 3 s (13 bands, 40 irreducible k-points) to 54 s (14 bands, 2,673 irreducible k-points) on 4 vCPUs (AMD EPYC), summing to 77 s.", "Together these used 2.2 vCPU-hours."]}}